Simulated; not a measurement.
{"formula": "AgPbAsS3", "space_group": "P2_1/c", "property": "point defect", "of": {"defect": "Tl on Pb's site"}, "method": {"name": "HSE06 supercell at one k-point, with the atoms held where r²SCAN left them after a search in PBEsol, and corrected for its size", "program": "VASP 6.6.1, with our DFT code for the band gap and the permittivities, and pydefect 0.10.1 for the correction"}, "notes": ["Charges from +1 to −1 were calculated, in a supercell of 48 atoms whose images lie 9.6 Å apart. There, at one mean-value k-point, away from Γ, VASP relaxed nine defect structures with PBEsol, and then, with r²SCAN, the best at each charge that the defect held. A relaxation stops, often at its first step in the second functional, once it is predicted to gain under 4 meV more in the first or 8 meV in the second, and that gain is counted. One that runs out of steps may have up to 50 meV left. The size correction (after Kumagai and Oba) uses a static permittivity of 19 to 32 by axis.", "Only the nearest neighbours are listed, so longer bonds may be left out.", "The remaining notes are on the crystal's structure and ground state.", "r²SCAN puts Cu's and Ag's filled d levels too high, so such a compound's gap is typically 0.6 to 1.1 eV too narrow, and can close.", "With spin–orbit coupling a gap in r²SCAN is usually too narrow, so it needn't be nearer the real one than the gap without."], "caution": "Some of these results are doubtful; see the notes after them.", "values": {"host_band_gap_eV": 2.09, "stable_charges": [1, -1], "further_charges_may_be_stable": true, "transition_levels": [{"charges": "+1/-1", "above_valence_band_eV": 0.35, "below_conduction_band_eV": 1.74}]}, "structure": {"cell": {"a": 6.045, "b": 12.667, "c": 7.417, "beta": 90.12}, "sites": [["Ag", "4e", 0.1931, 0.2367, 0.3909], ["Pb", "4e", 0.2581, 0.5877, 0.3393], ["As", "4e", 0.2729, 0.5937, 0.8488], ["S", "4e", 0.0958, 0.1277, 0.6556], ["S", "4e", 0.2794, 0.0497, 0.1636], ["S", "4e", 0.381, 0.7159, 0.6434]], "relaxed_in": "r²SCAN", "starting_structure": "a measured one from the Crystallography Open Database"}, "ground_state": {"method": "r²SCAN", "program": "our DFT code", "energy_above_hull_meV_per_atom": 0, "magnetic_order": "none"}, "notes_on_the_results": {"notes": ["VASP then ran HSE06 on four of the defect's structures and on the perfect cell, with the atoms held. Those are the states that were stable in r²SCAN or might become so, and the hybrid hasn't tested any other charge. The valence-band top is the perfect cell's highest level, moved by r²SCAN's step from its k-point to the true top, and the gap of 2.1 eV is HSE06's by our DFT code. These values leave out spin–orbit coupling, which narrows the ground state's gap by 0.20 eV.", "As the Fermi level rises through the gap, the defect's charge goes from +1 to −1. (+1/−1) lies 0.35 eV above the valence-band top and 1.74 eV below the conduction-band bottom. It takes more than one electron at once, but there the charge 0 lies 0.02 eV higher, so near that a negative U isn't shown.", "Counting from the valence-band top, the study from r²SCAN's energies, in the same gap, has (+1/0) at 0.32 eV; (0/−1) at 0.34 eV.", "At a charge of −1, it has 6 S at 3.07 to 3.36 Å, 2 Ag at 3.37 to 3.65 Å and 1 As at 3.59 Å, where Pb had 6 S at 2.84 to 3.29 Å and 1 As at 3.64 Å, and lies 0.3 Å off the site. At a charge of +1, it has 6 S at 2.79 to 3.19 Å, where Pb had 6 S at 2.84 to 3.29 Å, and lies 0.3 Å off the site.", "At a charge of +1 at least one starting structure didn't settle, or rearranged the whole cell, and is left out. Spin–orbit coupling is left out, and could move a level in the 6p shell of Tl by half an eV or more, though hardly one in its 6s shell.", "The remaining notes are on the crystal's structure and ground state.", "The ground state's band edges weren't searched for again with spin–orbit coupling, so its gap with that may be too wide."], "on_the_method": {"known_error": "Only two deep acceptors' levels were checked, which were 0.06 and 0.13 eV deeper than measured."}}, "run_times": {"this_property": ["Our DFT code, r²SCAN single point (24 atoms, 18 k-points): 18 s on 4 vCPUs (Intel Xeon).", "Our DFT code, HSE06 single point with band energies (24 atoms, 18 k-points, bands at 3 k-points): 1.7 min on 32 vCPUs (Intel Xeon).", "Our DFT code, r²SCAN single point with band energies (24 atoms, 32 k-points, bands at 4 k-points): 9 s on 16 vCPUs (Intel Xeon).", "Our DFT code, r²SCAN DFPT Γ-point phonons, permittivity and Born charges with their ground state (24 atoms, 36 k-points, further k-points of its own for the field's response): 3.0 min on 16 vCPUs (Intel Xeon).", "pydefect, finite-size charge corrections, 18 runs: 2 to 5 s each on 4 vCPUs, summing to 52 s.", "Its runs, timed or not, include those on the perfect crystal, and the semilocal search for the defect's structures."]}}